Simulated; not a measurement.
{"formula": "La6Au2C", "space_group": "P2_1/c", "property": "electric field gradients and quadrupole couplings", "method": {"name": "r²SCAN", "program": "dft", "known_error": "These runs use's own PAW data, which differ from the ground state's."}, "notes": ["The gradients are for atoms at rest. Vzz is the tensor's principal value of largest size. A coupling is the size of eQVzz/h, for the isotope's tabulated quadrupole moment Q (Stone, IAEA, INDC(NDS)-0833, 2021). A site's number counts its element's sites in the structure's order.", "Spin–orbit coupling is left out, which can move the gradients at and beside Au. In our tests it moved some heavy elements' by next to nothing, and Bi's in Bi₂Se₃ by over half.", "At La1, La2, La3 and C, a coarser mesh of k-points may change the gradient by up to a quarter, or by 0.04 × 10²¹ V/m² where it is small."], "caution": "Some of these results are doubtful; see the notes after them.", "structure": {"cell": {"a": 6.957, "b": 7.503, "c": 12.425, "beta": 122.93}, "sites": [["La", "4e", 0.1194, 0.027, 0.2383], ["La", "4e", 0.2315, 0.7023, 0.0553], ["La", "4e", 0.3594, 0.1828, 0.0562], ["Au", "4e", 0.3016, 0.0908, 0.7521], ["C", "2a", 0, 0, 0]], "relaxed_in": "r²SCAN", "starting_structure": "a calculated one from the Alexandria database"}, "values": {"sites": {"La1": {"Vzz_1e21_V_per_m2": -12.1, "asymmetry": 0.87, "isotope": "139La", "quadrupole_coupling_size_MHz": 60.4, "highest_NQR_line_MHz": 11.9}, "La2": {"Vzz_1e21_V_per_m2": -15.1, "asymmetry": 0.96, "isotope": "139La", "quadrupole_coupling_size_MHz": 75.3, "highest_NQR_line_MHz": 14.5}, "La3": {"Vzz_1e21_V_per_m2": -10.9, "asymmetry": 0.93, "isotope": "139La", "quadrupole_coupling_size_MHz": 54.2, "highest_NQR_line_MHz": 10.5}, "Au": {"Vzz_1e21_V_per_m2": 19.1, "asymmetry": 0.32, "Vzz_axis": "at 53° to its shortest bond (to La)", "isotope": "197Au", "quadrupole_coupling_size_MHz": 253, "highest_NQR_line_MHz": 129}, "C": {"Vzz_1e21_V_per_m2": 0.22, "asymmetry": 0.28}}}, "ground_state": {"method": "r²SCAN", "program": "dft", "energy_above_hull_meV_per_atom": 4, "magnetic_order": "none"}, "notes_on_the_results": {"notes": ["By Löwdin's projections in the DFT code, Au's d orbitals hold 9.52 electrons, and dxy + dx²−y² − (dxz + dyz)/2 − dz² is 0.00, with z along the axis of Vzz. These counts move charge from anions to cations, so they compare only between sites with like neighbours, and to about 0.03 electron. A positive imbalance makes Vzz more positive, but uneven p orbitals, which aren't counted, often outweigh it.", "The gradient at Au is less sure than the known error says. Those of linear gold(I) were 11 to 38% too small, and those of square-planar gold(III) up to 1.9 mm/s off, most of all where the measured one is near zero.", "Where the asymmetry is near 1, Vzz's sign and axis say little."]}, "run_times": {"this_property": ["r²SCAN single point with electric field gradients (18 atoms, 350 k-points): 53 s on 16 vCPUs (Intel Xeon).", "r²SCAN single point with electric field gradients on a coarser k-mesh as a check (18 atoms, 168 k-points): 5.3 min on 4 vCPUs (Intel Xeon).", "r²SCAN single point (18 atoms, 168 k-points): 48 s on 16 vCPUs (AMD EPYC).", "Together these used 48 vCPU-minutes."]}}